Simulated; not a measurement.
{"formula": "Sr4Pt2Ag", "space_group": "R-3m", "property": "optical response and colour of a metal", "method": {"name": "r²SCAN", "program": "dft", "known_error": "In our tests on 21 metals, its reflectance near 633 nm missed the measured one by 4 percentage points in the median, but by 19 to 28 in copper, TiN and AuAl₂, and in an earlier test by 38 in VN."}, "notes": ["The spectrum is that of independent particles, without local fields or spin–orbit coupling. The free electrons' damping isn't calculated, but taken as 0.1 eV. The transitions between bands are smeared by 0.1 eV, and their lifetimes, which would smooth peaks and dips, are left out.", "A reflectance is a flat surface's at normal incidence, and the colour is that of its mirror reflection in daylight. They and ε are means over polarisations. The film is free-standing and has that mean ε, and the sunlight is AM1.5G. The sphere is far smaller than the wavelength, and a value for a range is a mean over photon energy. The dip is the lowest clear local minimum from 390 to 750 nm, and its place is only rough.", "The lowest plasmon is taken as the first energy at which ε₁ rises through zero with an ε₂ under 2, or under 5 if that zero is sharp. The strongest peak of energy loss can lie far higher. Over 8 eV ε₁ often grazes zero, so the plasmon can be many eV wide, and another zero could have counted. Its energy hasn't been tested against measurement."], "structure": {"cell": {"a": 5.256, "c": 25.656}, "sites": [["Sr", "6c", 0, 0, 0.1269], ["Sr", "6c", 0, 0, 0.3776], ["Pt", "6c", 0, 0, 0.2506], ["Ag", "3a", 0, 0, 0]], "relaxed_in": "r²SCAN", "starting_structure": "a guess, made by putting other elements into a known structure and scaling its cell"}, "values": {"unscreened_plasma_energy_of_free_electrons_eV": 3.03, "polarisation_of_plasmon_and_onset": "none, as they are those of the mean ε", "lowest_plasmon_eV": 9.97, "interband_onset_eV": null, "reflectance_percent": {"450 nm": 36, "550 nm": 50, "633 nm": 51, "650 nm": 48}, "permittivity_at_633_nm": {"ε1": -1.0, "ε2": 16}, "dip_in_reflectance": {"wavelength_nm": 450, "reflectance_percent": 36}, "interband_ε2": {"0.5 eV": 40, "0.75 eV": 34, "1 eV": 28, "1.25 eV": 21, "1.5 eV": 14, "2 eV": 15, "3 eV": 8.1, "5 eV": 4.1}, "plasmonic_quality_−ε1/ε2_at_633_nm": 0.06, "colour_CIELAB": {"L*": 77, "a*": -4, "b*": 13, "C*": 13}, "sunlight_absorbed_by_an_opaque_piece_percent": 47, "daylight_through_a_10_nm_film_percent": 38, "width_of_hyperbolic_range_eV": 0.0, "absorption_of_a_small_sphere_in_water_um2_per_um3": {"400 to 700 nm": 28, "700 to 1350 nm": 8.9}, "mean_interband_ε2_from_800_to_2500_nm": 27}, "ground_state": {"method": "r²SCAN", "program": "dft", "energy_above_hull_meV_per_atom": 54, "magnetic_order": "none"}, "notes_on_the_results": {"notes": ["The mean ε₁ first rises through zero at 1.75 eV, but with an ε₂ of 11 that is too damped to count as a plasmon. The lowest zero that is sharp, or has little loss, is the plasmon at 9.97 eV. By axis, the lowest plasmons are: none under 8 eV (a zero at 1.72 eV is too damped) across c and 5.70 eV (a zero at 2.70 eV is too damped) along c.", "Up to 8 eV, the mean ε₂ of the transitions between bands has local peaks of 41 at 0.6 eV, 16 at 2.0 eV, 5.1 at 5.3 eV and 4.1 at 6.2 eV. It is already over 1 at 0.3 eV, the lowest energy that is looked at, so no onset is given. A clear window, in which it stays under 1 just above the plasmon, is looked for only where the plasmon lies under 5 eV.", "At 633 nm, depending on the polarisation, it reflects 50% across c and 53% along c, a contrast of 3 points.", "Between 0.5 and 5 eV, a small sphere of it in water absorbs with its most prominent peak at 4.24 eV, where its cross-section for each volume is 72 μm² per μm³ and ε is −0.53 + 3.9i. The sphere's plasmon needs ε₁ near −3.5 and a small ε₂.", "From 2.71 eV to 2.95 eV, ε₁ is negative for one polarisation and positive for another, and that is the widest of several such stretches. But to count as hyperbolic it has to be larger in size than ε₂ in both, and no such range is 0.05 eV wide. Within that stretch it comes nearest at 2.75 eV, where ε is −0.49 + 7.0i across c and 0.42 + 6.2i along c."]}, "run_times": {"this_property": ["r²SCAN single point with independent-particle optics (7 atoms, 320 k-points, 135 bands, k·p interpolation between the k-points): 2.3 min on 4 vCPUs (Intel Xeon)."]}}